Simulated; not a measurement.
{"formula": "MgMnCl6", "space_group": "C2", "property": "one free layer's structure and bands, and the energy to peel it off the crystal", "method": {"name": "r²SCAN+U+rVV10 (U = 1.7 eV on Mn), with HSE06 for the gap that is marked so", "program": "dft", "known_error": "Layers with moments or a Hubbard U are all but untested against measurement, and in our tests of r²SCAN+rVV10 on others its exfoliation energies lay within the wide scatter of measurements for three crystals and 35% under the one measurement for a fourth, the gaps of 11 monolayers were on average a fifth narrower than tunnelling spectra give on a substrate (which itself narrows them), and the ionisation energies of three dichalcogenides were within 0.15 eV of the usual values on a substrate, so that with the narrow gaps their affinities came out 0.4 to 0.6 eV too large, while wide-gap BN's ionisation energy was 1.5 eV too small. Those tests were all without HSE06."}, "notes": ["The layer's gap and levels depend on the Hubbard U, and on the program: in our tests on three such layers, two programs' gaps differed by 0.03 to 0.5 eV.", "The layer's values leave out spin–orbit coupling.", "The free layer keeps the order of spins that it has within the crystal, and no other was tried.", "The shortest contact between the crystal's layers is Cl–Cl.", "The layer was relaxed with about 14 Å of vacuum between its images, keeping its symmetry, and wasn't tested for distortions or unstable vibrations. Its cell is converged to about 0.3% by its stress, with any steps made between relaxations in fixed cells.", "The space group and the ground state are the bulk crystal's, as are the sizes of the errors in the later notes, though their warnings about the method hold for the layer too.", "The remaining notes are on the crystal's structure and ground state.", "In our tests on five chlorides and bromides, the gap in r²SCAN with a U was up to 1.5 eV too narrow.", "r²SCAN+U+rVV10 can choose the wrong magnetic order, or give one to a crystal that really has none."], "caution": "Some of these results are doubtful; see the notes after them.", "values": {"exfoliation_energy_meV_per_Å2": 12.1, "exfoliation_energy_meV_per_atom": 48, "layer_band_gap_eV": 1.56, "layer_gap_is_direct": null, "layer_least_direct_gap_within_one_spin_eV": 1.6, "layer_least_direct_gap_at": "M", "layer_band_gap_hse06_eV": 2.39, "layer_ionisation_energy_eV": 8.2, "layer_electron_affinity_eV": 6.64, "layer_magnetic_order": "ferromagnetic", "layer_net_moment_μB_per_formula_unit": 3.0, "layer_thickness_between_outermost_nuclei_Å": 2.68, "layer_strain_when_freed_percent": {"least": 0.0, "greatest": 0.3}, "layer_spacing_in_the_crystal_Å": 5.74, "shortest_contact_between_layers_Å": 3.56}, "structure": {"free_layer": {"layer_group_in_its_standard_setting": "p312", "cell": {"a": 6.094, "b": 6.094, "gamma": 120.0}, "columns": ["element", "x", "y", "height_Å", "moment_within_its_sphere_μB"], "atoms": [["Mg", 0.0, 0.0, 0.0, 0.01], ["Mn", 0.6667, 0.3333, 0.0, 3.16], ["Cl", 0.3564, 0.3232, -1.341, -0.06], ["Cl", 0.6768, 0.0332, -1.341, -0.06], ["Cl", 0.9668, 0.6436, -1.341, -0.06], ["Cl", 0.3564, 0.0332, 1.341, -0.06], ["Cl", 0.6768, 0.6436, 1.341, -0.06], ["Cl", 0.9668, 0.3232, 1.341, -0.06]], "relaxed_in": "r²SCAN+U+rVV10 (U = 1.7 eV on Mn)"}, "bulk_crystal": {"cell": {"a": 6.095, "b": 10.524, "c": 6.076, "beta": 109.06}, "sites": [["Mg", "2a", 0, 0, 0], ["Mn", "2a", 0, 0.3331, 0], ["Cl", "4c", 0.2207, 0.1777, 0.236], ["Cl", "4c", 0.2348, 0.4844, 0.234], ["Cl", "4c", 0.2319, 0.337, 0.7702]], "relaxed_in": "r²SCAN+U+rVV10 (U = 1.7 eV on Mn)", "starting_structure": "a guess, made by putting other elements into another crystal's structure, and relaxing or resizing it with learned potentials"}}, "ground_state": {"method": "r²SCAN+U+rVV10", "program": "dft", "energy_above_hull_meV_per_atom": 13, "magnetic_order": "ferromagnetic"}, "notes_on_the_results": {"notes": ["The layer's gap comes out indirect, with its valence top at Γ and its conduction bottom at a point 0.6 of the way from Γ to K, but by under 0.1 eV, too little for the method to settle.", "In HSE06, by the DFT code, at the same positions and without spin–orbit coupling, the layer's gap is 2.39 eV. The crystal's gap in HSE06 is 2.05 eV."]}, "run_times": {"this_property": ["r²SCAN+U+rVV10 single point, 6 runs (8 atoms, spin-polarised): from 12 s to 27 s (both of those: 80 k-points) on 4 vCPUs, summing to 1.7 min.", "r²SCAN+U+rVV10 single point, 3 runs (8 atoms, 80 k-points, spin-polarised): 6 to 8 s each on 16 vCPUs (AMD EPYC), summing to 20 s.", "r²SCAN+U+rVV10 relaxation in a fixed cell, 4 runs (8 atoms, 16 k-points, spin-polarised, cell with vacuum): from 6 s (4 steps) to 10 s (3 steps) on 16 vCPUs (AMD EPYC), summing to 33 s.", "r²SCAN+U+rVV10 single point with band energies, 3 runs (8 atoms, 16 k-points, spin-polarised, cell with vacuum): from 11 s (bands at 18 k-points) to 34 s (bands at 49 k-points) on 16 vCPUs, summing to 69 s.", "HSE06 single point with band energies, 2 runs (8 atoms, bands at 4 k-points, spin-polarised): 16 s (36 k-points) and 42 s (12 k-points, cell with vacuum) on 16 vCPUs (AMD EPYC).", "Together these used 55 vCPU-minutes."]}}